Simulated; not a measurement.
{"formula": "VFe6Si5", "space_group": "Immm", "property": "magnetocrystalline anisotropy and orbital moments", "method": {"name": "r²SCAN with spin–orbit coupling, in the projected form, by second variation, summed by tetrahedra, without the spins' canting", "program": "dft", "known_error": "On 20 ferromagnetic metals in our tests, given their measured structures and orders, it had the measured easy direction for 16 and the anisotropy constant within a factor of two for 10, but another order can reverse its sign. r²SCAN has no unique form for spins that can tilt. On 60 random magnets with small cells, in the DFT code but with smearing, older PAW data and coarser k-meshes, the spin–orbit part in its multicollinear form, which we trust less, differed from the projected form's by a median of 21%, and had the other sign for 6."}, "notes": ["The anisotropy is for 0 K, and includes the dipolar energy. We haven't tested the orbital moments against measurements.", "The remaining notes are on the crystal's structure and ground state.", "r²SCAN puts the magnetic metals Cr, Fe and Co too low in energy beside many of their compounds, so one that has been made can seem unstable, most of all where that element is among its competing phases.", "r²SCAN can give a metal moments that are too large, or that the real one lacks, and can choose the wrong order."], "caution": "The crystal's structure or ground state is in some doubt; see the notes after the results.", "values": {"anisotropy_constant_MJ_per_m3": 0.1, "anisotropy_energy_meV_per_magnetic_atom": 0.014, "easy_axis": "[1 0 0.26]", "hard_axis": "[1 0 −0.43]", "direction_is_clear_of_the_k_point_error": true, "orbital_moments_μB": {"spins along [1 0 0.26]": {"Fe1": 0.01, "Fe2": 0.01}, "spins along b": {"Fe1": 0.009, "Fe2": 0.01}}}, "structure": {"cell": {"a": 3.913, "b": 5.444, "c": 11.78}, "sites": [["V", "2a", 0, 0, 0], ["Fe", "4h", 0, 0.245, 0.5], ["Fe", "8l", 0, 0.2528, 0.1685], ["Si", "2d", 0.5, 0, 0.5], ["Si", "4i", 0, 0, 0.3319], ["Si", "4j", 0.5, 0, 0.1647]], "relaxed_in": "r²SCAN", "starting_structure": "a guess, made by putting other elements into another crystal's structure, and relaxing or resizing it with learned potentials"}, "ground_state": {"method": "r²SCAN", "program": "dft", "energy_above_hull_meV_per_atom": 7, "magnetic_order": "antiferromagnetic", "kind_of_order_is_decided_in_this_method": false}, "notes_on_the_results": {"notes": ["In the calculated order, spins are opposed in all of the Fe1–Fe1 pairs at 2.67 Å and in all of the Fe2–Fe2 pairs at 2.69 Å. An element's sites are numbered as they come in the structure. The real crystal's pattern can be another.", "Spin–orbit coupling is added to the collinear state by second variation. In r²SCAN the spin moments within atomic spheres are Fe1 ±0.73, Fe2 ±0.66 μB.", "The easiest direction is [1 0 0.26]. Spins along b cost 0.0136 meV per magnetic atom more, and along [1 0 −0.43], the hardest, 0.0254. The barrier between the first two is K = 0.105 MJ/m³, to within about 0.004 from the k-points and how they are summed. The order has less symmetry than the crystal, and this is for the domain whose spins are reversed by the shortest step along [1 1 −1] and kept by that along [111].", "In meV per magnetic atom, the energy along b less that along [1 0 0.26] is made of +0.0106 from spin–orbit coupling in second variation with smearing, −0.0010 from removing the smearing and +0.0040 from the dipolar fields between the atoms (without a sample's shape). Half the change in each element's spin–orbit energy is V +0.0048, Fe +0.0064, Si −0.0002. That splits what two elements cause together equally between them, and would add up to the first part if second order were exact.", "Orbital moments are means over a site's atoms, projected on orthogonalised (Löwdin) atomic orbitals, in second variation, and positive where parallel to the atom's spin.", "The dipolar part is summed over the spin density of the run without spin–orbit coupling. It leaves out each atom's field on itself, taking an atom to be all the points that lie nearest to it. With touching spheres as the atoms, it would be +0.0037 meV per magnetic atom, in place of +0.0040.", "In its projected form, r²SCAN sees the spin density only along the direction that is being tested, so a tilt of the spins away from that direction has no exchange field. Symmetry lets the spins cant when they lie along some of these directions. The projected form leaves out the energy of that canting, which can exceed the whole anisotropy, and reverse its sign.", "The finest k-mesh has 1,920 points. The directions' energies are summed on it by tetrahedra, which have no smearing but converge more slowly with the k-mesh. The density, the spin and orbital moments and the elements' shares have a Gaussian smearing of 0.1 eV. The PAW data and the cutoff, of 561 eV, are the defaults of the DFT code.", "The remaining notes are on the crystal's structure and ground state.", "In its magnetic order, a distortion strains the crystal by up to 1.6%, which is averaged out in the structure that is given."]}, "run_times": {"this_property": ["r²SCAN single point (24 atoms, 240 k-points, spin-polarised): 58 s on 8 vCPUs (Intel Xeon).", "NumPy and SciPy, dipolar sum over the spin density: 9 s on 8 vCPUs (Intel Xeon).", "r²SCAN single point with force-theorem magnetic anisotropy, continued from the converged state (24 atoms, 240 k-points, 1,920-point k-mesh for the non-self-consistent bands, spin-polarised): 13 min on 8 vCPUs (Intel Xeon).", "Together these used 1.9 vCPU-hours."]}}